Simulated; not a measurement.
{"formula": "C5H4N2O2", "space_group": "Pnma", "property": "spin–orbit splittings at the band edges", "method": {"name": "r²SCAN with spin–orbit coupling", "program": "dft", "known_error": "In our tests on 11 semiconductors with no atom heavier than tellurium, r²SCAN's split-off energies were typically 5% under the measured ones (in Carrier and Wei, arXiv:cond-mat/0403409), while its gaps are usually too narrow, and its spin splittings have had only one test against measurement (Sakano et al., arXiv:1205.3005)."}, "notes": ["The bands, and so the gap, were made self-consistent with spin–orbit coupling, with no atom moved.", "The crystal has an inversion, which with time reversal keeps every level twofold, so no band's spins are split.", "Coordinates of k are in the reciprocal axes of the conventional cell.", "The remaining notes are on the crystal's structure and ground state.", "In a crystal of molecules, the gap in r²SCAN+rVV10 was typically 35 to 45% narrower than by G₀W₀ in our tests."], "values": {"r²SCAN_gap_without_the_coupling_eV": 2.74, "r²SCAN_gap_with_the_coupling_eV": 2.74, "valence_top_at": "Γ", "conduction_bottom_at": "near k = (0, 0, 0.46)", "valence_spin_splitting_meV": 0, "valence_spin_splitting_coefficient_α_eV_Å": 0, "conduction_spin_splitting_meV": 0, "conduction_spin_splitting_coefficient_α_eV_Å": 0}, "structure": {"cell": {"a": 11.278, "b": 6.087, "c": 7.264}, "sites": [["C", "4c", 0.0343, 0.25, 0.1467], ["C", "4c", 0.2304, 0.25, 0.6796], ["C", "4c", 0.3127, 0.25, 0.3921], ["C", "4c", 0.3439, 0.25, 0.756], ["C", "4c", 0.4251, 0.25, 0.4703], ["H", "4c", 0.091, 0.25, 0.3963], ["H", "4c", 0.1514, 0.25, 0.765], ["H", "4c", 0.2986, 0.25, 0.2447], ["H", "4c", 0.3558, 0.25, 0.9043], ["O", "4c", 0.0114, 0.25, 0.3243], ["O", "4c", 0.1335, 0.25, 0.0798], ["N", "4c", 0.2159, 0.25, 0.4974], ["N", "4c", 0.4409, 0.25, 0.6524]], "relaxed_in": "r²SCAN+rVV10", "starting_structure": "a measured one from the Crystallography Open Database"}, "ground_state": {"method": "r²SCAN+rVV10", "program": "dft", "energy_above_hull_meV_per_atom": 244, "magnetic_order": "none"}, "notes_on_the_results": {"notes": ["Without the coupling, neither edge is a threefold level that lies clear of the other bands, so no split-off energy is given.", "The remaining notes are on the crystal's structure and ground state.", "Its volume ends 5% smaller than in the measured structure from which it began. The calculation leaves out thermal and zero-point expansion.", "Another structure of this formula, a measured one (COD 2237770) in space group P2_1/m, made of separate C₅H₄O₂N₂ molecules whose atoms are bonded differently, lies 15 meV per atom below the crystal."]}, "run_times": {"this_property": ["r²SCAN single point (52 atoms, 16 k-points): 21 s on 4 vCPUs (Intel Xeon).", "r²SCAN single point (52 atoms, 90 k-points): 15 s on 16 vCPUs (Intel Xeon).", "r²SCAN single point with band energies, 3 runs (52 atoms, 16 k-points): from 10 s (bands at 12 k-points) to 27 s (bands at 59 k-points) on 16 vCPUs (Intel Xeon), summing to 48 s.", "r²SCAN+SOC single point with band energies (52 atoms, 16 k-points, with a search for the band edges over many further k-points): 33 s on 16 vCPUs (Intel Xeon).", "Together these used 27 vCPU-minutes."]}}